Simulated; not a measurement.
{"formula": "Cd3BeSe4", "space_group": "P-43m", "property": "point defect", "of": {"defect": "Br on Se's site"}, "method": {"name": "HSE06 supercell at one k-point, with the atoms held where r²SCAN+rVV10 left them after a search in PBEsol, and corrected for its size", "program": "VASP 6.6.1, with our DFT code for the band gap and the permittivities, and pydefect 0.10.1 for the correction"}, "notes": ["Charges from +1 to −3 were calculated, in a supercell of 48 atoms whose images lie 10.1 Å apart. There, at one mean-value k-point, away from Γ, VASP relaxed 20 defect structures with PBEsol, and then, with r²SCAN+rVV10, the best at each charge that the defect held. A relaxation stops, often at its first step in the second functional, once it is predicted to gain under 4 meV more in the first or 8 meV in the second, and that gain is counted. One that runs out of steps may have up to 50 meV left. The size correction (after Kumagai and Oba) uses a static permittivity of 9.6.", "Only the nearest neighbours are listed, so longer bonds may be left out.", "A shallow level's depth isn't the hybrid's own, since the model takes its mass and permittivity from the study in r²SCAN.", "The remaining notes are on the crystal's structure and ground state.", "The gap in r²SCAN+rVV10 is typically 20 to 30% too narrow, by our tests."], "structure": {"cell": {"a": 5.855}, "sites": [["Cd", "3c", 0, 0.5, 0.5], ["Be", "1a", 0, 0, 0], ["Se", "4e", 0.2238, 0.2238, 0.2238]], "relaxed_in": "r²SCAN+rVV10", "starting_structure": "a calculated one from the Alexandria database"}, "values": {"host_band_gap_eV": 2.12, "stable_charges": [1, 0], "transition_levels": [{"charges": "+1/0", "above_valence_band_eV": 2.1, "below_conduction_band_eV": 0.02, "kind": "shallow donor"}]}, "ground_state": {"method": "r²SCAN+rVV10", "program": "our DFT code", "energy_above_hull_meV_per_atom": 37, "magnetic_order": "none"}, "notes_on_the_results": {"notes": ["VASP then ran HSE06 on three of the defect's structures and on the perfect cell, with the atoms held. Those are the states that were stable in r²SCAN or might become so, and the hybrid hasn't tested any other charge. The valence-band top is the perfect cell's highest level, moved by r²SCAN's step from its k-point to the true top, and the gap of 2.1 eV is HSE06's by our DFT code.", "As the Fermi level rises through the gap, the defect's charge goes from +1 to 0. (+1/0) is shallow: no deeper state of its electron was found, and a hydrogen-like model with a calculated band mass of 0.15 free-electron masses binds it by roughly 0.022 eV. No negative state was found to be stable in the gap (though the crossing (+1/−1) lies only 0.38 eV inside the conduction band).", "Counting from the valence-band top, the study from r²SCAN+rVV10's energies, in the same gap, has (+1/0) shallow, about 0.022 eV from the conduction-band bottom by a hydrogen-like model.", "At a charge of +1, it has 1 Be at 2.38 Å and 3 Cd at 2.90 Å, where Se had 1 Be at 2.27 Å and 3 Cd at 2.64 Å."], "on_the_method": {"known_error": "Twenty donors' levels were 0.13 eV from measured ones on average, but the eight deeper than 0.1 eV were 0.3 off and the worst 1.2."}}, "run_times": {"this_property": ["Our DFT code, r²SCAN single point, 2 runs (8 atoms): 6 s (54 k-points) and 11 s (256 k-points) on 4 vCPUs (AMD EPYC).", "Our DFT code, r²SCAN single point with band energies, 2 runs (8 atoms, 54 k-points): 7 s (bands at 6 k-points) and 8 s (bands at 19 k-points) on 4 vCPUs (AMD EPYC).", "Our DFT code, HSE06 single point with band energies (8 atoms, 54 k-points, bands at 1 k-point): 24 s on 16 vCPUs (AMD EPYC).", "Our DFT code, r²SCAN single point with band energies (8 atoms, 5×5×5 k-mesh, bands at 4 k-points): 7 s on 4 vCPUs (AMD EPYC).", "Our DFT code, r²SCAN DFPT Γ-point phonons, permittivity and Born charges with their ground state (8 atoms, 5×5×5 k-mesh, further k-points of its own for the field's response): 39 s on 16 vCPUs (AMD EPYC).", "pydefect, finite-size charge corrections, 24 runs: 2 to 3 s each on 4 vCPUs (AMD EPYC), summing to 55 s.", "Its runs, timed or not, include those on the perfect crystal, and the semilocal search for the defect's structures."]}}